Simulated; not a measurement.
{"formula": "La2NiPtN", "space_group": "P4/mmm", "property": "plasma frequency and Fermi velocity", "method": {"name": "r²SCAN", "program": "The DFT code and BoltzTraP2 26.3.1", "known_error": "In our tests on 28 metals, its plasma frequencies missed the measured ones by 13% in the median and were mostly too high, most of all in the magnets Fe and FeSn, at 1.7 and 2.6 times the measured."}, "notes": ["BoltzTraP2 interpolated the bands from 495 irreducible k-points. The sums over the Fermi surface are at 300 K, without spin–orbit coupling. The plasma frequency is Drude's, unscreened. All electrons are taken to have one mean free path λ, which isn't calculated. Correlations that make electrons heavier are left out.", "These are the figures of the magnetic order that is given, and can change much with that order."], "caution": "The crystal's structure or ground state is in some doubt; see the notes after the results.", "structure": {"cell": {"a": 5.183, "c": 3.667}, "sites": [["La", "2e", 0, 0.5, 0.5], ["Ni", "1a", 0, 0, 0], ["Pt", "1c", 0.5, 0.5, 0], ["N", "1b", 0, 0, 0.5]], "relaxed_in": "r²SCAN", "starting_structure": "a calculated one from the Alexandria database"}, "values": {"plasma_frequency_eV": 4.2, "rms_fermi_velocity_1e5_m_per_s": 4.57, "resistivity_times_mean_free_path_1e-16_ohm_m2": 14.3, "lowest_plasma_frequency_eV": 3.94, "highest_plasma_frequency_eV": 4.67, "resistivity_times_mean_free_path_along_best_axis_1e-16_ohm_m2": 10.9, "resistivity_times_mean_free_path_along_worst_axis_1e-16_ohm_m2": 17.0, "spin_polarisation_of_current_percent": 25}, "ground_state": {"method": "r²SCAN", "program": "dft", "energy_above_hull_meV_per_atom": 112, "magnetic_order": "ferromagnetic", "kind_of_order_is_decided_in_this_method": false}, "notes_on_the_results": {"notes": ["The plasma frequency is 3.94 eV in the ab plane and 4.67 along c, with a root mean square of 4.20.", "The resistivity times λ is 17.0 × 10⁻¹⁶ Ω m² in the ab plane and 10.9 along c, with a harmonic mean of 14.3.", "The mean plasma frequency is 3.33 eV for the majority spin and 2.57 eV for the minority spin, which add in squares. In these sums the two spins have 0.28 and 0.36 states per eV and atom, with root-mean-square velocities of 5.44 and 3.74 × 10⁵ m/s. With one relaxation time, the current's spin polarisation is 25%, in favour of the majority spin.", "The remaining notes are on the crystal's structure and ground state.", "The magnetic order is undecided, since the lowest states are too close to rank with confidence. DFT often gives a metal weak moments that the real one lacks, so this one's may not be real."]}, "run_times": {"this_property": ["r²SCAN single point with band energies (5 atoms, 896 k-points, bands at 90 k-points, spin-polarised): 36 s on 4 vCPUs (Intel Xeon).", "r²SCAN single point with band energies, 4 runs (5 atoms, 896 k-points, spin-polarised): from 14 s (bands at 320 k-points) to 24 s (bands at 495 k-points) on 16 vCPUs (Intel Xeon), summing to 71 s.", "BoltzTraP2, band interpolation and Boltzmann transport, 3 runs (5 atoms, 11 bands): from 7 s (195 irreducible k-points) to 11 s (495 irreducible k-points) on 4 vCPUs (AMD EPYC), summing to 26 s.", "Together these used 23 vCPU-minutes."]}}